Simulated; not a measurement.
{"material": "Pm-3m Ti₃AlC(100) on I4/mmm TiAl₃(001)", "family": "joints between two conductors", "design": {"substrate": "TiAl3", "film": "Ti3AlC", "fit": 1}, "method": "One abrupt interface between two stoichiometric slabs in vacuum, at 0 K, with the film strained to the substrate. Indices are on the axes of each space group's standard setting. Each crystal was relaxed beforehand in r²SCAN+rVV10 in VASP. The learned potential PET-MAD ranked its faces and endings, and with D3 chose the arrangement, and but for magnetic metals and some other magnets set the film's thinning and inner displacements and each slab's far face, which DFT holds as they are. r²SCAN+rVV10 in our DFT code (PAW, 480 eV, dipole correction) relaxed up to 6 Å on each side of the interface, and the same atoms of each slab alone, for up to three pairs of endings. The values are those of the pair with the highest work of separation less the cost of its two cuts, which is the potential's less what the bare slabs gain in DFT.", "check_against_measurements": {"summary": "The works were compared with published values for 30 pairs. The 6 pairs of solid elements, whose values rest on estimated surface energies, were 0.27 J/m² off (root mean square), but the 24 of a metal on a carbide, nitride or boride, mostly measured as liquid drops and then raised by 28% (the median by which the solid metals' calculated surface energies exceed their liquids' measured surface tensions), were 1.3 J/m² too high on average, and their differences hardly beat predicting none (1.15 against 1.26 J/m²). The work functions of 41 faces, nearly all of elements, were 0.31 eV off, and 0.11 eV too low on average. Works between other compounds, and the distance, are unchecked. About a fifth of the library was added after this comparison: most of its magnets, ordered alloys and semimetals, every crystal of over 24 atoms, and those with Pr, Nd or a noble gas.", "properties": {"work of separation": {"bar": "missed, with an error in a change of 1.18 J/m², against a bar of 0.45 and 1.44 for predicting no change", "least_change_taken_as_resolved": "1.45 J/m²"}, "contact potential": {"bar": "missed, with an error in a change of 0.41 eV, against a bar of 0.30 and 0.82 for predicting no change", "least_change_taken_as_resolved": "0.45 eV"}}}, "warnings": ["Nothing tests how far the two crystals would react in time, or whether this interface could be grown. Other faces, endings or oxygen contents can give very different values."], "substrate": {"formula": "TiAl3", "space_group": "I4/mmm", "lattice_lengths_A": [3.816, 3.816, 8.548], "face": "(001)", "cells_in_the_ending": 1, "outer_planes_before_relaxing": "TiAl, Al₂ at 2.1 Å", "on_the_relaxed_bare_face": "each element's outermost atom lies at a depth of 0.0 Å for Al and 0.1 Å for Ti", "bare_work_function_eV": 4.35}, "film": {"formula": "Ti3AlC", "space_group": "Pm-3m", "lattice_lengths_A": [4.163, 4.163, 4.163], "face": "(100)", "cells_in_the_ending": 1, "outer_planes_before_relaxing": "Ti₂C, TiAl at 2.1 Å", "on_the_relaxed_bare_face": "each element's outermost atom lies at a depth of 0.0 Å for C, 0.3 Å for Ti and 2.2 Å for Al", "note": "The lattice lengths are the unstrained crystal's, and the bare levels the strained film's.", "bare_work_function_eV": 4.38}, "fit": "4 cells of Ti₃AlC(100) on 5 of TiAl₃(001), with [001] along [120], in 72.8 Å² and 120 atoms; the film is strained by +2.5% and +2.5% in the plane and −1.3% along its normal", "values": {"work_of_separation_J_per_m2": 3.45, "shortest_distance_across_A": 2.04, "contact_potential_eV": 0.02}, "standard_errors": {"work_of_separation_J_per_m2": 0.11, "contact_potential_eV": 0.06}, "definitions": {"work_of_separation_J_per_m2": "The energy to part the interface into two relaxed slabs, with the film still strained.", "shortest_distance_across_A": "The shortest distance between an atom of the substrate and one of the film.", "contact_potential_eV": "The film's work function less the substrate's, on the bare faces that join.", "standard_errors": "Rough allowances for tied endings, a field in a slab, charge in r²SCAN's bands or a semimetal's gap on the k-mesh. They aren't statistical, and leave out the method's own error."}, "search": ["the learned potential PET-MAD, with D3's dispersion, relaxed 32 placings of 4 pairs of endings, and has a work of separation of 3.57 J/m² for this one", "TiAl₃ ends, before relaxing and in one cell of its face, in TiAl, Al₂ at 2.1 Å", "Ti₃AlC ends, before relaxing and in one cell of its face, in Ti₂C, TiAl at 2.1 Å"], "other_endings": ["in the same DFT with TiAl₃ ending in Al₂, TiAl at 2.1 Å, which ranks 0.19 J/m² behind: contact potential +0.14 eV and work of separation 3.24 J/m², with a bare work function of 4.23 eV for TiAl₃ and C–Al nearest across (its joined cell's furthest atom, of Ti, moved 0.56 Å)", "in the same DFT with Ti₃AlC ending in TiAl, Ti₂C at 2.1 Å, which ranks 0.41 J/m² behind: contact potential −0.78 eV and work of separation 3.04 J/m², with a bare work function of 3.57 eV for Ti₃AlC and Al–Al nearest across (its joined cell's furthest atom, of Al, moved 0.51 Å)", "another pair of endings ties with the first, in this ranking or in the potential's alone, so its values could have come first"], "bonding": "shortest distance across 2.04 Å (C–Al, the film's atom first); contacts within 1.17 times their covalent radii and 0.7 Å of both atoms' shortest: C–Al 1.4 per nm² at 2.04 Å, C–Ti 6.9 per nm² at 2.08–2.62 Å, Ti–Ti 15.1 per nm² at 2.65–3.32 Å, Ti–Al 11.0 per nm² at 2.71–2.91 Å", "structure": {"cell_A": [[3.816, 7.631, 0.0], [-7.631, 3.816, 0.0], [0.0, 0.0, 36.0]], "symbols": "Al Al Ti Al Al Al Ti Al Al Al Ti Al Al Al Ti Al Al Al Ti Al Al Al Ti Al Al Al Ti Al Al Al Ti Al Al Al Ti Al Al Al Ti Al Al Al Ti Al Al Al Ti Al Al Al Ti Al Al Al Ti Al Al Al Ti Al Ti Al Ti Ti C Ti Al Ti Ti C Ti Al Ti Ti C Ti Al Ti Ti C Ti Al Ti Ti C Ti Al Ti Ti C Ti Al Ti Ti C Ti Al Ti Ti C Ti Al Ti Ti C Ti Al Ti Ti C Ti Al Ti Ti C Ti Al Ti Ti C", "substrate_atoms": 60, "positions_from_the_learned_potential_A": [[-1.91, 7.63, 6.53], [0.0, 5.72, 6.53], [0.0, 7.63, 8.57], [-1.91, 5.72, 8.63], [-0.0, 5.72, 10.72], [-1.91, 7.63, 10.72], [-1.91, 5.72, 12.84], [-0.0, 7.62, 12.85], [-1.89, 7.61, 14.97], [-0.02, 5.71, 14.97], [-3.86, 3.75, 17.09], [-1.91, 5.72, 17.39], [-5.73, 3.82, 6.53], [-3.82, 1.91, 6.53], [-3.81, 3.81, 8.57], [-1.91, 9.54, 8.63], [-0.0, 9.54, 10.72], [-5.72, 3.82, 10.72], [-1.9, 9.54, 12.83], [-3.81, 3.82, 12.85], [-5.72, 3.82, 14.95], [-3.82, 1.91, 14.96], [-3.88, 7.68, 17.08], [-1.96, 9.47, 17.04], [1.91, 3.82, 6.53], [-3.82, 5.72, 6.53], [-3.81, 7.63, 8.57], [-5.72, 5.72, 8.63], [-3.82, 5.72, 10.72], [1.91, 3.82, 10.72], [-5.73, 5.73, 12.83], [-3.81, 7.63, 12.85], [1.91, 3.82, 14.96], [-3.8, 5.74, 14.97], [-7.63, 3.82, 17.21], [-5.66, 5.67, 17.03], [1.91, 7.63, 6.53], [-3.82, 9.54, 6.53], [-3.81, 11.45, 8.57], [1.91, 5.72, 8.63], [-3.82, 9.54, 10.72], [1.91, 7.63, 10.72], [1.91, 5.72, 12.83], [3.82, 7.63, 12.85], [1.9, 7.62, 14.95], [-3.81, 9.53, 14.95], [0.06, 3.77, 17.09], [1.84, 5.78, 17.04], [-1.91, 3.82, 6.53], [0.0, 1.91, 6.53], [0.0, 3.81, 8.57], [-1.91, 1.91, 8.63], [-0.0, 1.91, 10.72], [-1.91, 3.82, 10.72], [-1.91, 1.9, 12.83], [-0.01, 3.82, 12.85], [-1.92, 3.84, 14.97], [-0.01, 1.91, 14.95], [0.05, 7.7, 17.09], [-1.86, 1.97, 17.03], [-1.91, 5.73, 29.47], [-4.77, 4.77, 29.35], [-3.81, 6.68, 27.47], [-2.86, 3.82, 27.47], [-1.91, 5.72, 27.49], [-1.9, 5.73, 25.43], [-4.77, 4.77, 25.44], [-3.86, 6.6, 23.41], [-2.78, 3.77, 23.41], [-1.91, 5.73, 23.43], [-1.9, 5.72, 21.42], [-4.77, 4.77, 21.45], [-3.97, 6.24, 19.32], [-2.42, 3.66, 19.32], [-1.91, 5.72, 19.43], [-3.81, 1.91, 29.47], [-2.86, 8.59, 29.35], [-5.72, 2.86, 27.47], [-0.95, 7.63, 27.47], [-3.81, 1.91, 27.49], [-3.81, 1.91, 25.43], [-2.86, 8.59, 25.44], [-5.68, 2.94, 23.41], [-1.03, 7.68, 23.41], [-3.81, 1.91, 23.36], [-3.81, 1.91, 21.28], [-2.86, 8.59, 21.45], [-5.56, 3.24, 19.33], [-1.39, 7.79, 19.32], [-3.81, 1.91, 18.98], [-5.72, 7.63, 29.47], [-0.95, 2.86, 29.35], [0.0, 4.77, 27.47], [-6.67, 5.72, 27.47], [-5.72, 7.63, 27.49], [-5.72, 7.63, 25.43], [-0.95, 2.87, 25.44], [0.05, 4.85, 23.41], [0.88, 1.95, 23.41], [-5.72, 7.63, 23.36], [-5.71, 7.64, 21.28], [-0.94, 2.86, 21.45], [0.16, 5.21, 19.32], [0.58, 2.07, 19.34], [-5.72, 7.64, 18.98], [-7.63, 3.82, 29.47], [0.96, 6.68, 29.35], [-1.9, 0.96, 27.47], [-4.77, 9.54, 27.47], [-7.63, 3.82, 27.49], [-7.63, 3.82, 25.43], [0.96, 6.68, 25.44], [1.87, 8.51, 23.4], [-4.69, 9.5, 23.41], [-7.63, 3.82, 23.4], [-3.81, 11.44, 21.36], [0.95, 6.69, 21.45], [1.75, 8.21, 19.33], [-4.38, 9.38, 19.32], [-7.63, 3.82, 19.29]], "relaxed_positions_A": [[-1.91, 7.63, 6.53], [0.0, 5.72, 6.53], [0.0, 7.63, 8.57], [-1.91, 5.72, 8.63], [-0.0, 5.72, 10.72], [-1.91, 7.63, 10.72], [-1.91, 5.72, 12.84], [-0.0, 7.62, 12.86], [-1.89, 7.61, 14.98], [-0.03, 5.71, 14.98], [-3.87, 3.73, 17.11], [-1.91, 5.72, 17.42], [-5.73, 3.82, 6.53], [-3.82, 1.91, 6.53], [-3.81, 3.81, 8.57], [-1.91, 9.54, 8.63], [-0.0, 9.54, 10.72], [-5.72, 3.82, 10.72], [-1.9, 9.55, 12.83], [-3.81, 3.83, 12.86], [-5.72, 3.83, 14.95], [-3.82, 1.91, 14.96], [-3.9, 7.69, 17.11], [-1.97, 9.48, 17.01], [1.91, 3.82, 6.53], [-3.82, 5.72, 6.53], [-3.81, 7.63, 8.57], [-5.72, 5.72, 8.63], [-3.82, 5.72, 10.72], [1.91, 3.82, 10.72], [-5.73, 5.73, 12.83], [-3.8, 7.63, 12.86], [1.91, 3.82, 14.96], [-3.79, 5.74, 14.98], [-7.63, 3.82, 17.23], [-5.66, 5.66, 17.01], [1.91, 7.63, 6.53], [-3.82, 9.54, 6.53], [-3.81, 11.45, 8.57], [1.91, 5.72, 8.63], [-3.82, 9.54, 10.72], [1.91, 7.63, 10.72], [1.91, 5.71, 12.83], [3.82, 7.63, 12.84], [1.9, 7.62, 14.95], [-3.8, 9.53, 14.95], [0.09, 3.76, 17.11], [1.85, 5.79, 17.01], [-1.91, 3.82, 6.53], [0.0, 1.91, 6.53], [0.0, 3.81, 8.57], [-1.91, 1.91, 8.63], [-0.0, 1.91, 10.72], [-1.91, 3.82, 10.72], [-1.92, 1.9, 12.83], [-0.01, 3.82, 12.86], [-1.92, 3.84, 14.98], [-0.01, 1.91, 14.95], [0.06, 7.72, 17.11], [-1.84, 1.97, 17.01], [-1.91, 5.73, 29.56], [-4.77, 4.77, 29.44], [-3.81, 6.68, 27.56], [-2.86, 3.81, 27.55], [-1.91, 5.72, 27.58], [-1.9, 5.72, 25.52], [-4.77, 4.77, 25.52], [-3.86, 6.61, 23.48], [-2.79, 3.77, 23.48], [-1.91, 5.73, 23.49], [-1.91, 5.73, 21.46], [-4.78, 4.78, 21.5], [-3.98, 6.21, 19.31], [-2.39, 3.66, 19.31], [-1.91, 5.72, 19.46], [-3.82, 1.91, 29.56], [-2.86, 8.59, 29.44], [-5.72, 2.86, 27.56], [-0.95, 7.63, 27.55], [-3.82, 1.91, 27.58], [-3.81, 1.91, 25.52], [-2.86, 8.59, 25.52], [-5.68, 2.94, 23.47], [-1.02, 7.68, 23.48], [-3.81, 1.91, 23.42], [-3.81, 1.91, 21.31], [-2.86, 8.6, 21.5], [-5.56, 3.21, 19.34], [-1.42, 7.79, 19.31], [-3.81, 1.91, 19.0], [-5.72, 7.63, 29.56], [-0.95, 2.86, 29.44], [0.0, 4.77, 27.56], [-6.68, 5.72, 27.55], [-5.72, 7.63, 27.58], [-5.72, 7.63, 25.52], [-0.95, 2.87, 25.52], [0.05, 4.85, 23.48], [0.88, 1.95, 23.47], [-5.72, 7.63, 23.42], [-5.72, 7.64, 21.31], [-0.95, 2.85, 21.5], [0.16, 5.24, 19.31], [0.61, 2.07, 19.34], [-5.72, 7.63, 19.0], [-7.63, 3.82, 29.56], [0.96, 6.68, 29.44], [-1.91, 0.96, 27.56], [-4.77, 9.54, 27.55], [-7.63, 3.82, 27.58], [-7.63, 3.82, 25.52], [0.95, 6.68, 25.52], [1.87, 8.52, 23.47], [-4.7, 9.5, 23.47], [-7.63, 3.82, 23.46], [-3.81, 11.45, 21.38], [0.96, 6.68, 21.5], [1.75, 8.24, 19.34], [-4.41, 9.38, 19.34], [-7.63, 3.82, 19.3]], "largest_force_eV_per_A": 0.02}, "run_times": ["structure search with the learned potential PET-MAD and D3 (120 atoms): 200 s on 16 vCPUs (AMD EPYC).", "r²SCAN+rVV10 relaxation of a slab in our DFT code, 7 runs (60 to 120 atoms): 20 to 236 s each on 16 vCPUs (AMD EPYC, Intel Xeon).", "r²SCAN+rVV10 single point of a slab in our DFT code, 7 runs (60 to 120 atoms): 17 to 142 s each on 16 vCPUs (AMD EPYC)."]}